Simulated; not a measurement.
{"formula": "BaAlBO4", "space_group": "Cm", "property": "second-order optical susceptibility", "method": {"name": "r²SCAN perturbation theory to third order, for the electrons at low frequency with the ions held", "program": "The DFT code, with our own scripts for the figures over directions", "known_error": "In our tests on 17 crystals with gaps over 1.5 eV in r²SCAN, a main entry was typically 15% from the one measured with infrared light and at worst 3 times it, in NaNO₂, and small entries were far rougher."}, "notes": ["The response has local fields but no excitons, and keeps r²SCAN's own gap, which is about 4.9 eV on its k-mesh, though a mesh can miss the band edges.", "d is half of χ⁽²⁾, in Voigt's notation with x along a, y along b and z normal to both. Symmetry, and Kleinman's at low frequency, gives the entries that aren't listed, and all change sign in the inverted crystal.", "A powder's d is Kurtz and Perry's root mean square over orientations, which ignores phase matching. The largest d is a size, without its sign.", "Miller's ratio is the powder's d over the cube of the mean linear susceptibility.", "The remaining notes are on the crystal's structure and ground state.", "The gap in r²SCAN is typically 20 to 30% too narrow, by our tests."], "caution": "The crystal's structure or ground state is in some doubt; see the notes after the results.", "structure": {"cell": {"a": 8.806, "b": 5.204, "c": 5.036, "beta": 124.73}, "sites": [["Ba", "2a", 0, 0, 0], ["Al", "2a", 0.4825, 0, 0.4853], ["B", "2a", 0.7306, 0, 0.2335], ["O", "2a", 0.5665, 0, 0.2445], ["O", "2a", 0.6664, 0, 0.8917], ["O", "4b", 0.3439, 0.2695, 0.3984]], "relaxed_in": "r²SCAN", "starting_structure": "a calculated one, made by putting other elements into a structure from the Materials Project or the Crystallography Open Database and relaxing it with the learned potential PET-OMat"}, "values": {"powder_d_pm_per_V": 2.37, "largest_d_with_pump_and_harmonic_polarised_alike_pm_per_V": 3.56, "light_polarised_for_that_d": "at θ = 80° from z and φ = 180° from x", "d_pm_per_V": {"d11": -3.27, "d33": -3.0, "d32": 1.89, "d12": 1.73, "d13": 1.18, "d31": 1.11}, "refractive_indices_for_light_polarised": {"at θ = 43° from z and φ = 180° from x": 1.673, "at θ = 47° from z and φ = 0° from x": 1.697, "along b": 1.699}, "miller_ratio_pm_per_V": 0.372}, "ground_state": {"method": "r²SCAN", "program": "dft", "energy_above_hull_meV_per_atom": 26, "magnetic_order": "none"}, "notes_on_the_results": {"notes": ["The remaining notes are on the crystal's structure and ground state.", "In a separate calculation of its elastic constants at 0 K, a strain lowered the structure's energy, so it came out mechanically unstable. These values are for it undistorted."]}, "run_times": {"this_property": ["r²SCAN DFPT Raman tensors and χ⁽²⁾ with their ground state (7 atoms, 3×3×3 k-mesh, 80-point k-mesh for the density and further k-points of its own for the field's response): 18 s on 16 vCPUs (Intel Xeon)."]}}